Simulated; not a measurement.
{"formula": "Nb1.5Ti0.5AlC", "space_group": "P6_3/mmc", "property": "random alloy", "of": {"alloy": "(Nb1-xTix)2AlC", "x": 0.25}, "method": {"name": "r²SCAN on a special quasirandom cell of 64 atoms, at 0 K and without the entropy of mixing", "program": "The DFT code, and icet 4.0 for the arrangement", "known_error": "We have no test on such alloys, and in our tests on eight alloys of two metals, the mixing energy missed the measured or fitted one by 17 meV per atom on average, and by 48 in Cu–Au."}, "notes": ["Neither end member was found to have moments, and the cell was calculated without spin.", "The distances are means over each shared site's 3 nearest atoms."], "values": {"mixing_energy_meV_per_atom": -14.6, "interaction_parameter_eV_per_shared_site": -0.156, "formation_energy_eV_per_atom": -0.66, "density_g_per_cm3": 5.85, "volume_Å3_per_atom": 14.36, "volume_above_vegards_law_percent": -0.1, "mean_nearest_neighbour_distances_Å": {"Nb–C": 2.18, "Ti–C": 2.13}}, "structure": {"cell": {"a": 3.085, "c": 13.931}, "sites": [[{"Nb": 0.75, "Ti": 0.25}, "4f", "1/3", "2/3", 0.5883], ["Al", "2c", "1/3", "2/3", 0.25], ["C", "2a", 0, 0, 0]], "relaxed_in": "r²SCAN", "starting_structure": "one between the relaxed Nb2AlC and Ti2AlC, both begun in the structure of Nb2AlC, which is a calculated one from the Materials Project"}, "ground_state": {"method": "r²SCAN", "program": "dft", "energy_above_hull_meV_per_atom": 7}, "notes_on_the_results": {"notes": ["Among measured and predicted phases the hull is of Nb3Al2C (P4_132), Ti6C5 (C2/m), TiNb3AlC3 (P6_3mc) and NbAl3 (I4/mmm), and lies 22 meV per atom below the end members in this structure, from which the mixing energy is taken.", "The mixing energy takes the end members on the cell's own k-points, and would be −15.1 meV per atom with them on their usual meshes. In our tests on small cells of metals, the k-points left errors of up to 4 meV per atom in the mixing energy.", "The structure is the supercell's average, in Nb2AlC's symmetry, and the atoms lie up to 0.06 Å from its sites. A learned potential took the relaxation's first steps, and DFT finished it.", "The formation energy is relative to bcc Nb, ω-Ti (lower in r²SCAN than its usual form), fcc Al and graphite.", "Another structure of this formula, one from the Materials Project in space group P3m1, lies 2 meV per atom above the crystal, which counts as a tie, and has nearly the same volume."]}, "run_times": {"this_property": ["r²SCAN single point, 5 runs (8 atoms): from 5 s (363 k-points, light settings) to 11 s (363 k-points, spin-polarised, light settings) on 4 vCPUs, summing to 41 s.", "r²SCAN relaxation (8 atoms, 432 k-points, 4 steps): 6 s on 4 vCPUs (AMD EPYC 9R45).", "r²SCAN single point with band energies (8 atoms, 507 k-points, bands at 164 k-points): 10 s on 4 vCPUs (Intel Xeon 6975P-C).", "The learned potential PET-MAD, first guess at the structure, which DFT may not use (8 atoms): 13 s on 4 vCPUs (Intel Xeon).", "r²SCAN single point, 5 runs (8 atoms): from 6 s (432 k-points, light settings) to 10 s (1,024 k-points) on 4 vCPUs (AMD EPYC), summing to 41 s.", "r²SCAN single point, 3 runs: from 12 s (8 atoms, 864 k-points) to 2.2 min (64 atoms, 108 k-points) on 16 vCPUs (AMD EPYC), summing to 2.7 min.", "r²SCAN relaxation (8 atoms, 432 k-points, 5 steps): 9 s on 4 vCPUs (AMD EPYC).", "r²SCAN relaxation (64 atoms, 60 k-points, 4 steps): 1.8 min on 16 vCPUs (AMD EPYC).", "r²SCAN single point with band energies (8 atoms, 507 k-points, bands at 164 k-points): 10 s on 4 vCPUs (AMD EPYC).", "The learned potential PET-MAD, relaxations of the shaken end members, with the choice of their supercell (64 atoms): 25 s on 4 vCPUs (AMD EPYC).", "icet and the learned potential PET-MAD, search for a special quasirandom structure, and its relaxation to start DFT from (64 atoms): 24 s on 4 vCPUs (AMD EPYC).", "Together these used 84 vCPU-minutes.", "Its runs, timed or not, include those on its pure end members."]}}